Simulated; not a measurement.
{"material": "Mg on InP(110)", "family": "semiconductors under one contact", "design": {"semiconductor": "InP", "face": "(110)", "contact": "Mg"}, "name": "Mg on InP(110)", "semiconductor": "InP", "semiconductor_face": "(110)", "contact": "Mg", "contact_structure": "hcp", "contact_space_group": "P6_3/mmc", "spin": "none, so any magnetic order is left out", "terminating_element": null, "segregated_element": null, "method": "Periodic cells of alternating semiconductor and contact, each with two interfaces and its own orientation of the contact, which takes the strain. The learned potential PET-MAD chose each cell's endings and arrangement. Our DFT code then relaxed all but the semiconductor's middle in r²SCAN (PAW, 480 eV). A barrier joins r²SCAN's Fermi level to the bulk's HSE06 band edges through the electrostatic potential in that middle, with spin–orbit coupling in the valence edge. It and the interface energy are means of the cell's two interfaces. The interface energy is against the bulk semiconductor and the strained contact, whose strain energy is the learned potential's, at the chemical potentials given, and against the pure element for any added atoms. A relaxation has settled once its forces are under 0.12 eV/Å and the next step promises under 0.03 eV, or once they are under 0.35 eV/Å and two steps have gained under 0.03 eV.", "check_against_measurements": {"summary": "The calculated electron barriers were compared with 84 published values, for cleanly laid metals and a few silicides on 16 semiconductors, and their difference between two semiconductors under one contact was 0.42 eV off (root mean square), or 0.38 eV without two partly finished cases. Diamond, SiC, GaN and ZnO were then set aside, as their barriers had been 0.6 to 1.2 eV off in separate checks of changing the contact, and on the other eleven it was 0.30 eV off, against 0.58 eV for predicting none, with barriers that were 0.16 eV too low on average, and nearly 0.4 eV on ZnS, ZnTe and CdTe. The difference between two contacts on one III–V crystal was worse than predicting none, and so was that between two nitrides or other such compounds on Si or Ge. On Ge, counting a later comparison, six of the seven contacts that were calculated under 0.35 eV measure 0.49 to 0.60. The ordered alloys, InAs, GaSb, AlSb, AlP, BP, BAs, BeTe, CdSe, the polar faces of CdS, compound contacts on any of these but Si and Ge, hole barriers, interface energies and the effect of changing the face are unchecked.", "properties": {"electron barrier": {"bar": "missed, with an error in a change of 0.42 eV, against a bar of 0.40 and 1.50 for predicting no change, once two partly finished cases are counted", "least_change_taken_as_resolved": "0.45 eV"}}, "failed": {"a barrier's change between two contacts on one III–V crystal": "an error in a change of 0.22 eV, against a bar of 0.40 and 0.17 for predicting no change", "a barrier's change between two nitrides or other such compounds on Si or Ge": "an error in a change of 0.36 eV, against a bar of 0.40 and 0.26 for predicting no change"}}, "notes": ["every interface is clean and at 0 K; the search lets the outer 3 to 4 Å of each crystal mix, which for a reactive metal can take up most or all of the contact, as that may be only 11 Å thick", "the search is short and can miss the lowest arrangement, and the barriers have no image lowering or band bending", "the k-mesh is shifted to leave out the zone's centre, so states at a band's very edge aren't sampled; a negative barrier means that the Fermi level lies in the band, and its size is rough", "VASP supplied the band edges' small steps from the k-mesh to the true extrema, and the spin–orbit shift"], "caution": "Some of these results are doubtful; see the notes after them.", "electron_barrier_eV": 0.03, "hole_barrier_eV": 1.31, "hse06_band_gap_eV": 1.34, "interface_energy_J_per_m2": -0.48, "values_are": "means over the cells", "cells_without_a_result": 0, "barrier_standard_error_eV": 0.1, "barrier_standard_error_is": "from these cells' scatter", "chemical_potentials_against_the_elements_eV": {"In": -0.38, "P": -0.38, "Mg": 0.0}, "cells": [{"contact_face": "(10-11)", "contact_strains_percent": [4.5, -4.8], "area_angstrom2": 73.9, "formula": "In32Mg46P40", "electron_barrier_eV": -0.09, "hole_barrier_eV": 1.43, "interface_energy_J_per_m2": -0.62, "rough_electron_barriers_at_the_semiconductors_upper_and_lower_faces_from_the_field_in_its_middle_eV": [-0.23, 0.05], "k_mesh": [4, 4, 1], "largest_force_eV_per_angstrom": 0.036, "relaxation_settled": true, "thickest_mixed_layer_angstrom": 3.5, "contact_atoms": 46, "contact_atoms_over_3.6_angstrom_from_the_semiconductors": 17, "structure_from_the_learned_potential": {"lattice_angstrom": [[4.174, 5.904, 0.0], [-8.349, 5.904, 0.0], [-3.804, -0.153, 38.29]], "species": ["Mg", "Mg", "Mg", "Mg", "Mg", "Mg", "Mg", "Mg", "P", "P", "P", "In", "Mg", "Mg", "Mg", "Mg", "P", "P", "Mg", "Mg", "In", "P", "P", "P", "In", "In", "P", "In", "In", "In", "P", "P", "In", "In", "In", "P", "P", "P", "In", "In", "In", "P", "P", "P", "In", "In", "In", "P", "P", "P", "In", "In", "In", "P", "P", "P", "In", "In", "In", "P", "P", "P", "In", "In", "In", "P", "P", "P", "P", "In", "In", "In", "P", "P", "In", "In", "In", "P", "P", "P", "Mg", "Mg", "P", "Mg", "P", "P", "Mg", "Mg", "Mg", "P", "P", "Mg", "Mg", "Mg", "In", "Mg", "Mg", "Mg", "Mg", "Mg", "Mg", "Mg", "Mg", "Mg", "Mg", "Mg", "Mg", "Mg", "Mg", "Mg", "Mg", "Mg", "Mg", "Mg", "Mg", "Mg", "Mg", "Mg"], "cartesian_positions_angstrom": [[-4.84, 9.498, -15.271], [0.472, 3.596, -15.156], [-1.764, 9.917, -15.132], [-2.623, 3.803, -14.885], [0.547, 6.761, -14.799], [-0.664, 0.723, -14.828], [-2.404, 7.043, -14.219], [-6.206, 7.005, -13.889], [-4.27, 5.399, -13.807], [-3.698, 10.718, -13.402], [-0.676, 5.002, -13.377], [-2.142, 2.04, -12.566], [-5.697, 4.612, -11.844], [0.375, 3.301, -11.842], [-4.256, 8.832, -11.744], [-2.785, 5.367, -11.684], [-1.956, 7.841, -11.6], [-6.264, 7.428, -11.304], [-0.18, 0.288, -11.315], [0.098, 6.382, -11.245], [-2.146, 2.828, -9.631], [-4.148, 4.517, -9.569], [-0.045, 4.483, -9.474], [-4.182, 10.369, -9.416], [-2.046, 8.875, -9.234], [2.068, 3.0, -9.157], [-2.088, 1.522, -7.389], [-4.153, 5.85, -7.354], [0.041, 5.892, -7.294], [4.137, 5.914, -7.277], [-2.066, 7.334, -7.27], [-6.256, 7.315, -7.236], [-2.087, 8.855, -5.218], [-6.262, 8.855, -5.218], [-2.087, 2.952, -5.218], [-4.174, 4.428, -5.218], [-4.174, 10.331, -5.218], [0.0, 4.428, -5.218], [-4.174, 5.904, -3.131], [-4.174, 11.807, -3.131], [0.0, 5.904, -3.131], [-2.087, 7.38, -3.131], [-6.262, 7.38, -3.131], [2.087, 7.38, -3.131], [-2.087, 8.855, -1.044], [-6.262, 8.855, -1.044], [-2.087, 2.952, -1.044], [-4.174, 4.428, -1.044], [-4.174, 10.331, -1.044], [0.0, 4.428, -1.044], [-4.174, 5.904, 1.044], [-8.349, 5.904, 1.044], [0.0, 5.904, 1.044], [-2.087, 7.38, 1.044], [-6.262, 7.38, 1.044], [2.087, 7.38, 1.044], [-2.087, 8.855, 3.131], [-6.262, 8.855, 3.131], [-2.087, 2.952, 3.131], [-4.174, 4.428, 3.131], [-4.174, 10.331, 3.131], [0.0, 4.428, 3.131], [-4.174, 5.904, 5.218], [-8.349, 5.904, 5.218], [0.0, 5.904, 5.218], [-2.087, 7.38, 5.218], [-6.262, 7.38, 5.218], [2.087, 7.38, 5.218], [-0.02, 4.352, 7.248], [-6.247, 8.844, 7.293], [-2.075, 8.807, 7.315], [-2.145, 2.925, 7.327], [-4.204, 4.428, 7.316], [-4.152, 10.321, 7.318], [0.03, 0.091, 9.283], [-4.283, 5.995, 9.298], [0.097, 5.698, 9.337], [-2.029, 7.344, 9.477], [2.028, 7.43, 9.498], [-6.272, 7.563, 9.5], [-2.448, 9.096, 11.342], [0.347, 7.974, 11.452], [-4.443, 4.615, 11.502], [-6.05, 9.12, 11.566], [0.038, 4.446, 11.61], [-4.158, 10.909, 11.649], [-0.714, 1.992, 11.702], [-2.217, 5.712, 11.695], [-6.225, 5.953, 12.992], [-1.753, 7.625, 13.268], [-2.271, 1.772, 13.718], [-0.092, 5.786, 13.82], [2.888, 5.315, 13.774], [-4.168, 3.618, 13.852], [-5.717, 8.296, 14.748], [-0.249, 1.846, 15.542], [-2.812, 7.672, 15.57], [0.746, 7.731, 16.12], [-5.099, 5.232, 16.074], [-1.99, 4.642, 16.239], [-3.992, 10.506, 16.205], [1.14, 4.501, 16.326], [-0.623, 6.388, 18.375], [-3.669, 6.499, 18.404], [2.558, 6.41, 18.243], [-6.846, 6.553, 18.203], [-0.31, 3.224, 18.665], [-3.351, 3.389, 18.731], [-5.428, 9.21, 18.599], [-2.23, 9.304, 18.403], [-2.016, 5.146, 20.94], [-5.169, 5.198, 20.831], [1.092, 5.055, 20.702], [-4.104, 11.1, 20.691], [-1.806, 1.8, 21.114], [-0.816, 8.014, 20.952], [1.449, 1.971, 21.051], [-3.84, 8.079, 21.0]]}, "structure_relaxed_in_r2scan": {"lattice_angstrom": [[4.174, 5.904, 0.0], [-8.349, 5.904, 0.0], [-3.929, -0.24, 38.24]], "species": ["Mg", "Mg", "Mg", "Mg", "Mg", "Mg", "Mg", "Mg", "P", "P", "P", "In", "Mg", "Mg", "Mg", "Mg", "P", "P", "Mg", "Mg", "In", "P", "P", "P", "In", "In", "P", "In", "In", "In", "P", "P", "In", "In", "In", "P", "P", "P", "In", "In", "In", "P", "P", "P", "In", "In", "In", "P", "P", "P", "In", "In", "In", "P", "P", "P", "In", "In", "In", "P", "P", "P", "In", "In", "In", "P", "P", "P", "P", "In", "In", "In", "P", "P", "In", "In", "In", "P", "P", "P", "Mg", "Mg", "P", "Mg", "P", "P", "Mg", "Mg", "Mg", "P", "P", "Mg", "Mg", "Mg", "In", "Mg", "Mg", "Mg", "Mg", "Mg", "Mg", "Mg", "Mg", "Mg", "Mg", "Mg", "Mg", "Mg", "Mg", "Mg", "Mg", "Mg", "Mg", "Mg", "Mg", "Mg", "Mg", "Mg"], "cartesian_positions_angstrom": [[-4.724, 9.498, -15.292], [0.569, 3.63, -15.209], [-1.675, 9.828, -15.083], [-2.516, 3.802, -14.766], [0.544, 6.912, -14.777], [-0.692, 0.764, -14.641], [-2.396, 7.03, -14.189], [-6.191, 7.002, -13.948], [-4.259, 5.4, -13.818], [-3.646, 10.669, -13.394], [-0.594, 5.089, -13.539], [-2.172, 2.056, -12.394], [-5.689, 4.642, -11.816], [0.307, 3.264, -11.983], [-4.249, 8.783, -11.739], [-2.698, 5.147, -11.742], [-1.995, 7.738, -11.569], [-6.29, 7.427, -11.333], [-0.242, 0.26, -11.362], [0.116, 6.338, -11.281], [-2.184, 2.829, -9.612], [-4.2, 4.514, -9.55], [-0.076, 4.472, -9.491], [-4.191, 10.362, -9.428], [-2.068, 8.839, -9.235], [2.035, 3.007, -9.208], [-2.11, 1.518, -7.358], [-4.193, 5.86, -7.38], [0.03, 5.873, -7.333], [4.119, 5.914, -7.305], [-2.088, 7.318, -7.244], [-6.285, 7.34, -7.243], [-2.087, 8.855, -5.218], [-6.262, 8.855, -5.218], [-2.087, 2.952, -5.218], [-4.174, 4.428, -5.218], [-4.174, 10.331, -5.218], [0.0, 4.428, -5.218], [-4.174, 5.904, -3.131], [-4.174, 11.807, -3.131], [0.0, 5.904, -3.131], [-2.087, 7.38, -3.131], [-6.262, 7.38, -3.131], [2.087, 7.38, -3.131], [-2.087, 8.855, -1.044], [-6.262, 8.855, -1.044], [-2.087, 2.952, -1.044], [-4.174, 4.428, -1.044], [-4.174, 10.331, -1.044], [0.0, 4.428, -1.044], [-4.174, 5.904, 1.044], [-8.349, 5.904, 1.044], [0.0, 5.904, 1.044], [-2.087, 7.38, 1.044], [-6.262, 7.38, 1.044], [2.087, 7.38, 1.044], [-2.087, 8.855, 3.131], [-6.262, 8.855, 3.131], [-2.087, 2.952, 3.131], [-4.174, 4.428, 3.131], [-4.174, 10.331, 3.131], [0.0, 4.428, 3.131], [-4.174, 5.904, 5.218], [-8.349, 5.904, 5.218], [0.0, 5.904, 5.218], [-2.087, 7.38, 5.218], [-6.262, 7.38, 5.218], [2.087, 7.38, 5.218], [-0.026, 4.362, 7.239], [-6.25, 8.847, 7.31], [-2.083, 8.804, 7.338], [-2.15, 2.93, 7.352], [-4.212, 4.436, 7.309], [-4.157, 10.332, 7.306], [0.015, 0.084, 9.304], [-4.311, 5.989, 9.329], [0.07, 5.703, 9.346], [-2.058, 7.352, 9.484], [2.011, 7.439, 9.506], [-6.293, 7.576, 9.502], [-2.468, 9.096, 11.364], [0.352, 8.004, 11.488], [-4.483, 4.62, 11.527], [-6.08, 9.102, 11.632], [0.02, 4.456, 11.592], [-4.188, 10.902, 11.664], [-0.711, 1.999, 11.72], [-2.237, 5.661, 11.735], [-6.298, 5.938, 13.106], [-1.777, 7.589, 13.26], [-2.261, 1.829, 13.75], [-0.077, 5.79, 13.839], [2.903, 5.357, 13.816], [-4.282, 3.593, 13.923], [-5.622, 8.328, 14.855], [-0.162, 1.821, 15.585], [-2.714, 7.685, 15.645], [0.886, 7.698, 16.152], [-5.102, 5.327, 16.086], [-1.969, 4.627, 16.234], [-3.906, 10.517, 16.139], [1.143, 4.539, 16.305], [-0.588, 6.373, 18.342], [-3.655, 6.468, 18.41], [2.598, 6.358, 18.256], [-6.842, 6.509, 18.268], [-0.294, 3.199, 18.615], [-3.358, 3.349, 18.741], [-5.397, 9.165, 18.52], [-2.22, 9.272, 18.407], [-2.026, 5.111, 20.896], [-5.178, 5.113, 20.807], [1.121, 4.999, 20.675], [-4.122, 11.072, 20.755], [-1.805, 1.775, 21.022], [-0.823, 7.905, 20.967], [1.477, 1.914, 21.002], [-3.819, 8.062, 20.906]]}}, {"contact_face": "(10-11)", "contact_strains_percent": [4.5, -4.8], "area_angstrom2": 73.9, "formula": "In32Mg47P38", "electron_barrier_eV": -0.0, "hole_barrier_eV": 1.34, "interface_energy_J_per_m2": -0.56, "rough_electron_barriers_at_the_semiconductors_upper_and_lower_faces_from_the_field_in_its_middle_eV": [0.09, -0.1], "k_mesh": [4, 4, 1], "largest_force_eV_per_angstrom": 0.112, "relaxation_settled": true, "thickest_mixed_layer_angstrom": 3.0, "contact_atoms": 47, "contact_atoms_over_3.6_angstrom_from_the_semiconductors": 19, "structure_from_the_learned_potential": {"lattice_angstrom": [[4.174, 5.904, 0.0], [-8.349, 5.904, 0.0], [-2.629, -2.227, 38.352]], "species": ["Mg", "Mg", "Mg", "Mg", "Mg", "Mg", "Mg", "Mg", "P", "Mg", "Mg", "Mg", "Mg", "P", "P", "P", "Mg", "Mg", "P", "P", "P", "In", "In", "In", "P", "P", "In", "In", "P", "In", "In", "In", "In", "P", "P", "P", "In", "In", "In", "P", "P", "P", "In", "In", "In", "P", "P", "P", "In", "In", "In", "P", "P", "P", "In", "In", "In", "P", "P", "P", "In", "In", "In", "P", "P", "P", "P", "In", "P", "In", "In", "P", "In", "In", "P", "In", "P", "P", "Mg", "Mg", "P", "P", "Mg", "P", "Mg", "Mg", "P", "Mg", "Mg", "Mg", "Mg", "In", "In", "Mg", "Mg", "Mg", "Mg", "Mg", "Mg", "Mg", "Mg", "Mg", "Mg", "Mg", "Mg", "Mg", "Mg", "Mg", "Mg", "Mg", "Mg", "Mg", "Mg", "Mg", "Mg", "Mg", "Mg"], "cartesian_positions_angstrom": [[-4.572, 7.451, -14.805], [-3.714, 4.506, -14.685], [-0.678, 3.743, -14.971], [2.744, 4.466, -14.519], [1.705, 7.402, -14.306], [-7.577, 6.928, -14.423], [-2.503, 9.9, -14.28], [-1.549, 6.774, -14.105], [0.496, 5.26, -13.444], [-4.215, 3.19, -12.055], [-4.198, 9.05, -11.914], [0.111, 3.315, -11.863], [-4.176, 6.033, -11.726], [-6.285, 7.558, -11.664], [-2.004, 1.877, -11.551], [-2.068, 7.574, -11.549], [-0.062, 0.175, -11.522], [0.147, 6.249, -11.138], [-4.183, 4.555, -9.56], [-4.196, 10.36, -9.516], [0.069, 4.462, -9.38], [-2.059, 8.937, -9.302], [-2.095, 3.099, -9.279], [-6.24, 8.795, -9.313], [-2.075, 1.496, -7.316], [-2.079, 7.378, -7.311], [-4.162, 5.886, -7.319], [4.156, 5.88, -7.315], [-6.261, 7.327, -7.281], [0.023, 5.928, -7.258], [-2.087, 8.855, -5.218], [-6.262, 8.855, -5.218], [-2.087, 2.952, -5.218], [-4.174, 4.428, -5.218], [-4.174, 10.331, -5.218], [0.0, 4.428, -5.218], [-4.174, 5.904, -3.131], [-4.174, 11.807, -3.131], [0.0, 5.904, -3.131], [-2.087, 7.38, -3.131], [-6.262, 7.38, -3.131], [2.087, 7.38, -3.131], [-2.087, 8.855, -1.044], [-6.262, 8.855, -1.044], [-2.087, 2.952, -1.044], [-4.174, 4.428, -1.044], [-4.174, 10.331, -1.044], [0.0, 4.428, -1.044], [-4.174, 5.904, 1.044], [-8.349, 5.904, 1.044], [0.0, 5.904, 1.044], [-2.087, 7.38, 1.044], [-6.262, 7.38, 1.044], [2.087, 7.38, 1.044], [-2.087, 8.855, 3.131], [-6.262, 8.855, 3.131], [-2.087, 2.952, 3.131], [-4.174, 4.428, 3.131], [-4.174, 10.331, 3.131], [0.0, 4.428, 3.131], [-4.174, 5.904, 5.218], [-8.349, 5.904, 5.218], [0.0, 5.904, 5.218], [-2.087, 7.38, 5.218], [-6.262, 7.38, 5.218], [2.087, 7.38, 5.218], [-0.026, 4.374, 7.249], [-2.137, 2.946, 7.284], [-4.134, 10.309, 7.295], [-6.254, 8.859, 7.307], [-2.066, 8.813, 7.332], [-4.206, 4.452, 7.356], [0.045, 0.13, 9.226], [0.022, 5.824, 9.304], [2.047, 7.346, 9.322], [-4.28, 5.971, 9.414], [-2.079, 7.364, 9.536], [-6.255, 7.586, 9.554], [2.397, 3.618, 11.297], [-2.25, 2.899, 11.314], [-0.077, 4.326, 11.454], [-3.85, 10.808, 11.511], [-2.081, 9.076, 11.48], [-4.155, 4.566, 11.685], [-2.036, 5.951, 11.796], [0.387, 1.61, 12.1], [-1.921, 1.424, 13.419], [-4.907, 6.042, 13.698], [0.492, 5.467, 13.711], [-4.538, 11.15, 13.875], [-3.93, 2.942, 13.881], [-2.24, 7.449, 14.177], [-6.211, 8.67, 14.344], [-1.774, 1.656, 15.968], [-2.804, 4.81, 16.005], [-1.733, 9.853, 16.148], [-4.107, 7.562, 16.325], [-7.082, 6.784, 16.475], [-4.989, 10.436, 16.582], [0.317, 3.923, 16.504], [-0.653, 6.886, 16.534], [1.536, 5.775, 18.672], [-3.604, 2.864, 18.46], [-4.714, 5.698, 18.685], [-5.78, 8.662, 18.815], [-1.577, 5.121, 18.856], [-2.557, 8.149, 18.933], [-3.555, 11.054, 19.131], [-0.484, 2.165, 18.905], [-0.392, 6.905, 20.905], [-5.397, 3.956, 21.242], [-6.481, 7.003, 21.222], [0.764, 4.018, 21.259], [-3.396, 6.304, 21.592], [-4.363, 9.276, 21.529], [2.981, 6.381, 21.419], [-2.284, 3.434, 21.27]]}, "structure_relaxed_in_r2scan": {"lattice_angstrom": [[4.174, 5.904, 0.0], [-8.349, 5.904, 0.0], [-2.703, -2.172, 38.365]], "species": ["Mg", "Mg", "Mg", "Mg", "Mg", "Mg", "Mg", "Mg", "P", "Mg", "Mg", "Mg", "Mg", "P", "P", "P", "Mg", "Mg", "P", "P", "P", "In", "In", "In", "P", "P", "In", "In", "P", "In", "In", "In", "In", "P", "P", "P", "In", "In", "In", "P", "P", "P", "In", "In", "In", "P", "P", "P", "In", "In", "In", "P", "P", "P", "In", "In", "In", "P", "P", "P", "In", "In", "In", "P", "P", "P", "P", "In", "P", "In", "In", "P", "In", "In", "P", "In", "P", "P", "Mg", "Mg", "P", "P", "Mg", "P", "Mg", "Mg", "P", "Mg", "Mg", "Mg", "Mg", "In", "In", "Mg", "Mg", "Mg", "Mg", "Mg", "Mg", "Mg", "Mg", "Mg", "Mg", "Mg", "Mg", "Mg", "Mg", "Mg", "Mg", "Mg", "Mg", "Mg", "Mg", "Mg", "Mg", "Mg", "Mg"], "cartesian_positions_angstrom": [[-4.615, 7.447, -14.846], [-3.717, 4.503, -14.728], [-0.639, 3.738, -14.998], [2.724, 4.466, -14.586], [1.699, 7.396, -14.435], [-7.634, 6.912, -14.49], [-2.521, 9.897, -14.342], [-1.526, 6.789, -14.202], [0.497, 5.274, -13.45], [-4.207, 3.137, -12.186], [-4.204, 9.041, -12.006], [0.088, 3.268, -11.951], [-4.188, 6.015, -11.723], [-6.285, 7.564, -11.621], [-2.026, 1.864, -11.503], [-2.071, 7.557, -11.558], [-0.069, 0.178, -11.524], [0.134, 6.227, -11.139], [-4.189, 4.564, -9.531], [-4.197, 10.364, -9.501], [0.055, 4.451, -9.367], [-2.059, 8.931, -9.333], [-2.113, 3.09, -9.277], [-6.24, 8.792, -9.321], [-2.074, 1.493, -7.288], [-2.083, 7.384, -7.3], [-4.167, 5.889, -7.337], [4.16, 5.876, -7.342], [-6.265, 7.336, -7.256], [0.021, 5.927, -7.282], [-2.087, 8.855, -5.218], [-6.262, 8.855, -5.218], [-2.087, 2.952, -5.218], [-4.174, 4.428, -5.218], [-4.174, 10.331, -5.218], [0.0, 4.428, -5.218], [-4.174, 5.904, -3.131], [-4.174, 11.807, -3.131], [0.0, 5.904, -3.131], [-2.087, 7.38, -3.131], [-6.262, 7.38, -3.131], [2.087, 7.38, -3.131], [-2.087, 8.855, -1.044], [-6.262, 8.855, -1.044], [-2.087, 2.952, -1.044], [-4.174, 4.428, -1.044], [-4.174, 10.331, -1.044], [0.0, 4.428, -1.044], [-4.174, 5.904, 1.044], [-8.349, 5.904, 1.044], [0.0, 5.904, 1.044], [-2.087, 7.38, 1.044], [-6.262, 7.38, 1.044], [2.087, 7.38, 1.044], [-2.087, 8.855, 3.131], [-6.262, 8.855, 3.131], [-2.087, 2.952, 3.131], [-4.174, 4.428, 3.131], [-4.174, 10.331, 3.131], [0.0, 4.428, 3.131], [-4.174, 5.904, 5.218], [-8.349, 5.904, 5.218], [0.0, 5.904, 5.218], [-2.087, 7.38, 5.218], [-6.262, 7.38, 5.218], [2.087, 7.38, 5.218], [-0.021, 4.376, 7.235], [-2.131, 2.945, 7.3], [-4.132, 10.329, 7.289], [-6.241, 8.865, 7.327], [-2.068, 8.816, 7.355], [-4.198, 4.455, 7.338], [0.063, 0.135, 9.254], [0.022, 5.813, 9.314], [2.051, 7.341, 9.311], [-4.27, 5.961, 9.428], [-2.072, 7.371, 9.518], [-6.238, 7.594, 9.54], [2.396, 3.587, 11.365], [-2.251, 2.889, 11.31], [-0.077, 4.308, 11.424], [-3.85, 10.8, 11.512], [-2.07, 9.07, 11.496], [-4.145, 4.574, 11.678], [-2.023, 5.936, 11.823], [0.381, 1.605, 12.16], [-1.929, 1.407, 13.416], [-4.888, 5.98, 13.77], [0.482, 5.451, 13.712], [-4.566, 11.131, 13.886], [-3.898, 2.944, 13.931], [-2.22, 7.448, 14.178], [-6.196, 8.654, 14.347], [-1.771, 1.66, 15.99], [-2.794, 4.803, 16.005], [-1.684, 9.82, 16.165], [-4.07, 7.565, 16.322], [-7.071, 6.773, 16.442], [-4.985, 10.434, 16.589], [0.318, 3.911, 16.506], [-0.632, 6.883, 16.531], [1.535, 5.779, 18.638], [-3.606, 2.846, 18.451], [-4.712, 5.692, 18.695], [-5.769, 8.663, 18.816], [-1.568, 5.131, 18.842], [-2.56, 8.157, 18.945], [-3.556, 11.057, 19.146], [-0.493, 2.158, 18.897], [-0.39, 6.934, 20.867], [-5.441, 3.977, 21.23], [-6.523, 7.026, 21.212], [0.728, 4.011, 21.202], [-3.413, 6.34, 21.546], [-4.422, 9.302, 21.516], [2.956, 6.415, 21.399], [-2.332, 3.466, 21.262]]}}, {"contact_face": "(10-11)", "contact_strains_percent": [5.0, 1.1], "area_angstrom2": 98.6, "formula": "In49Mg60P54", "electron_barrier_eV": -0.11, "hole_barrier_eV": 1.45, "interface_energy_J_per_m2": -0.43, "rough_electron_barriers_at_the_semiconductors_upper_and_lower_faces_from_the_field_in_its_middle_eV": [0.07, -0.29], "k_mesh": [4, 4, 1], "largest_force_eV_per_angstrom": 0.066, "relaxation_settled": true, "thickest_mixed_layer_angstrom": 6.1, "contact_atoms": 60, "contact_atoms_over_3.6_angstrom_from_the_semiconductors": 19, "structure_from_the_learned_potential": {"lattice_angstrom": [[8.349, 5.904, 0.0], [-8.349, 5.904, 0.0], [2.185, -1.462, 40.436]], "species": ["Mg", "Mg", "Mg", "Mg", "Mg", "Mg", "In", "Mg", "Mg", "Mg", "In", "P", "Mg", "Mg", "Mg", "Mg", "Mg", "Mg", "Mg", "P", "Mg", "P", "P", "P", "Mg", "Mg", "Mg", "Mg", "In", "In", "P", "P", "P", "In", "In", "P", "P", "P", "P", "In", "P", "In", "In", "In", "P", "In", "P", "P", "P", "In", "In", "In", "In", "In", "In", "In", "P", "P", "P", "P", "In", "In", "In", "In", "P", "P", "P", "P", "In", "In", "In", "In", "P", "P", "P", "P", "In", "In", "In", "In", "P", "P", "P", "P", "In", "In", "In", "In", "P", "P", "P", "P", "In", "In", "In", "In", "P", "P", "P", "P", "P", "P", "In", "In", "P", "In", "P", "In", "In", "In", "In", "P", "P", "P", "P", "In", "Mg", "Mg", "In", "Mg", "P", "P", "Mg", "Mg", "Mg", "Mg", "P", "P", "In", "P", "Mg", "Mg", "In", "Mg", "Mg", "Mg", "Mg", "Mg", "Mg", "Mg", "Mg", "Mg", "Mg", "Mg", "Mg", "Mg", "Mg", "Mg", "Mg", "Mg", "Mg", "Mg", "Mg", "Mg", "Mg", "Mg", "Mg", "Mg", "Mg", "Mg", "Mg", "Mg", "Mg"], "cartesian_positions_angstrom": [[0.798, 6.714, -18.225], [-5.866, 6.811, -18.216], [-0.893, 1.03, -18.216], [-2.457, 6.88, -18.175], [4.146, 6.61, -18.037], [0.843, 10.154, -17.955], [6.076, 4.243, -17.898], [-1.025, 4.242, -17.9], [2.136, 3.98, -17.614], [-4.075, 4.145, -17.644], [2.417, 8.28, -16.326], [2.283, 2.021, -15.862], [-0.552, 8.42, -15.888], [-3.664, 8.707, -15.811], [-0.192, 2.632, -15.497], [6.499, 5.755, -15.265], [-6.148, 5.459, -15.267], [-2.032, 5.71, -15.005], [2.22, 6.005, -14.651], [0.08, 10.512, -13.851], [-2.81, 2.534, -13.865], [4.393, 4.765, -13.824], [-4.142, 4.69, -13.786], [0.16, 4.656, -13.734], [2.449, 3.083, -13.57], [2.144, 9.032, -13.465], [-1.972, 9.054, -13.31], [-0.062, 3.062, -11.781], [-0.004, 11.71, -11.574], [-4.138, 5.915, -11.555], [2.191, 7.43, -11.542], [2.057, 1.556, -11.542], [-2.068, 1.551, -11.539], [0.027, 6.119, -11.496], [4.214, 5.865, -11.478], [-2.106, 7.454, -11.44], [0.009, 4.419, -9.482], [-4.198, 4.487, -9.429], [0.022, 10.339, -9.426], [2.109, 8.86, -9.402], [4.22, 4.441, -9.381], [2.159, 2.944, -9.351], [-2.17, 2.961, -9.342], [-2.055, 8.855, -9.331], [2.092, 7.38, -7.331], [0.011, 11.799, -7.307], [6.273, 7.375, -7.306], [-6.257, 7.378, -7.302], [-2.08, 7.36, -7.293], [-4.175, 5.902, -7.289], [0.01, 5.904, -7.291], [4.177, 5.916, -7.278], [-2.087, 8.855, -5.218], [2.087, 2.952, -5.218], [2.087, 8.855, -5.218], [-2.087, 2.952, -5.218], [-4.174, 4.428, -5.218], [0.0, 10.331, -5.218], [0.0, 4.428, -5.218], [4.174, 4.428, -5.218], [0.0, 0.0, -3.131], [4.174, 5.904, -3.131], [-4.174, 5.904, -3.131], [0.0, 5.904, -3.131], [-2.087, 7.38, -3.131], [-6.262, 7.38, -3.131], [2.087, 7.38, -3.131], [6.262, 7.38, -3.131], [2.087, 2.952, -1.044], [-2.087, 2.952, -1.044], [-2.087, 8.855, -1.044], [2.087, 8.855, -1.044], [0.0, 10.331, -1.044], [4.174, 4.428, -1.044], [-4.174, 4.428, -1.044], [0.0, 4.428, -1.044], [4.174, 5.904, 1.044], [0.0, 5.904, 1.044], [-8.349, 5.904, 1.044], [-4.174, 5.904, 1.044], [-6.262, 7.38, 1.044], [6.262, 7.38, 1.044], [-2.087, 7.38, 1.044], [2.087, 7.38, 1.044], [-2.087, 2.952, 3.131], [2.087, 8.855, 3.131], [2.087, 2.952, 3.131], [-2.087, 8.855, 3.131], [4.174, 4.428, 3.131], [0.0, 4.428, 3.131], [0.0, 10.331, 3.131], [-4.174, 4.428, 3.131], [0.0, 5.904, 5.218], [-4.174, 5.904, 5.218], [4.174, 5.904, 5.218], [0.0, 0.0, 5.218], [6.262, 7.38, 5.218], [2.087, 7.38, 5.218], [-6.262, 7.38, 5.218], [-2.087, 7.38, 5.218], [-0.005, 10.27, 7.226], [-4.154, 4.372, 7.278], [-2.122, 8.857, 7.284], [2.103, 8.825, 7.298], [4.142, 4.427, 7.296], [2.057, 2.941, 7.327], [-0.021, 4.449, 7.355], [-2.066, 2.865, 7.377], [-4.185, 5.967, 9.218], [0.045, 6.066, 9.339], [0.102, 11.49, 9.418], [1.991, 1.516, 9.51], [-2.154, 7.512, 9.481], [2.16, 7.56, 9.541], [6.29, 7.286, 9.573], [4.148, 5.507, 9.606], [-0.058, 2.532, 10.868], [4.272, 8.361, 10.919], [0.866, 9.365, 11.244], [-3.398, 9.028, 11.205], [-4.145, 4.937, 11.566], [0.25, 4.924, 11.603], [6.449, 5.827, 12.092], [-1.918, 6.206, 12.1], [-5.934, 6.723, 12.114], [2.675, 5.131, 12.369], [0.006, 1.187, 13.223], [4.386, 6.941, 13.164], [-1.488, 9.017, 13.389], [3.488, 2.856, 13.359], [-0.307, 3.742, 13.727], [-3.914, 3.672, 13.716], [1.457, 9.216, 14.066], [6.258, 7.488, 14.943], [-3.474, 7.257, 14.981], [1.708, 1.78, 15.055], [-0.26, 7.003, 15.071], [2.985, 7.178, 15.298], [4.658, 4.548, 15.089], [-0.328, 11.022, 15.387], [-2.061, 4.694, 15.88], [1.376, 4.694, 16.066], [-5.346, 4.906, 15.957], [1.244, 8.697, 17.384], [-1.991, 8.739, 17.34], [-3.69, 2.748, 17.526], [-0.384, 2.661, 17.428], [3.166, 2.757, 17.535], [-7.1, 6.068, 18.021], [6.273, 5.952, 17.788], [-3.604, 6.12, 18.128], [-0.41, 6.136, 18.125], [3.138, 5.989, 18.051], [-5.363, 4.117, 19.739], [-0.376, 9.976, 19.791], [-1.991, 4.068, 19.904], [1.308, 4.089, 19.713], [4.712, 4.033, 19.88], [-5.408, 7.32, 20.347], [-0.439, 1.348, 20.302], [-2.02, 7.377, 20.531], [1.397, 7.306, 20.299], [4.757, 7.228, 20.36]]}, "structure_relaxed_in_r2scan": {"lattice_angstrom": [[8.349, 5.904, 0.0], [-8.349, 5.904, 0.0], [2.209, -1.464, 40.589]], "species": ["Mg", "Mg", "Mg", "Mg", "Mg", "Mg", "In", "Mg", "Mg", "Mg", "In", "P", "Mg", "Mg", "Mg", "Mg", "Mg", "Mg", "Mg", "P", "Mg", "P", "P", "P", "Mg", "Mg", "Mg", "Mg", "In", "In", "P", "P", "P", "In", "In", "P", "P", "P", "P", "In", "P", "In", "In", "In", "P", "In", "P", "P", "P", "In", "In", "In", "In", "In", "In", "In", "P", "P", "P", "P", "In", "In", "In", "In", "P", "P", "P", "P", "In", "In", "In", "In", "P", "P", "P", "P", "In", "In", "In", "In", "P", "P", "P", "P", "In", "In", "In", "In", "P", "P", "P", "P", "In", "In", "In", "In", "P", "P", "P", "P", "P", "P", "In", "In", "P", "In", "P", "In", "In", "In", "In", "P", "P", "P", "P", "In", "Mg", "Mg", "In", "Mg", "P", "P", "Mg", "Mg", "Mg", "Mg", "P", "P", "In", "P", "Mg", "Mg", "In", "Mg", "Mg", "Mg", "Mg", "Mg", "Mg", "Mg", "Mg", "Mg", "Mg", "Mg", "Mg", "Mg", "Mg", "Mg", "Mg", "Mg", "Mg", "Mg", "Mg", "Mg", "Mg", "Mg", "Mg", "Mg", "Mg", "Mg", "Mg", "Mg", "Mg"], "cartesian_positions_angstrom": [[0.839, 6.733, -18.262], [-5.873, 6.818, -18.222], [-0.902, 1.03, -18.271], [-2.46, 6.879, -18.228], [4.105, 6.638, -18.079], [0.86, 10.139, -17.975], [6.047, 4.236, -17.88], [-1.007, 4.222, -17.952], [2.181, 3.977, -17.653], [-4.09, 4.146, -17.713], [2.445, 8.299, -16.268], [2.285, 2.016, -15.84], [-0.551, 8.412, -15.915], [-3.657, 8.67, -15.818], [-0.21, 2.652, -15.553], [6.521, 5.753, -15.267], [-6.153, 5.445, -15.266], [-2.024, 5.625, -15.099], [2.236, 5.923, -14.825], [0.091, 10.498, -13.827], [-2.824, 2.487, -13.918], [4.39, 4.754, -13.82], [-4.136, 4.666, -13.793], [0.19, 4.666, -13.728], [2.445, 3.086, -13.567], [2.147, 8.982, -13.468], [-1.968, 9.061, -13.305], [-0.079, 3.047, -11.824], [-0.024, 11.715, -11.584], [-4.133, 5.905, -11.59], [2.18, 7.449, -11.489], [2.05, 1.559, -11.535], [-2.084, 1.567, -11.528], [0.034, 6.118, -11.526], [4.197, 5.869, -11.506], [-2.104, 7.455, -11.434], [-0.003, 4.42, -9.478], [-4.201, 4.5, -9.418], [0.016, 10.35, -9.409], [2.106, 8.87, -9.391], [4.213, 4.442, -9.383], [2.147, 2.942, -9.37], [-2.18, 2.957, -9.355], [-2.056, 8.854, -9.342], [2.085, 7.384, -7.307], [0.007, 11.805, -7.317], [6.265, 7.38, -7.29], [-6.259, 7.384, -7.293], [-2.076, 7.366, -7.279], [-4.172, 5.908, -7.302], [0.007, 5.895, -7.315], [4.17, 5.913, -7.296], [-2.087, 8.855, -5.218], [2.087, 2.952, -5.218], [2.087, 8.855, -5.218], [-2.087, 2.952, -5.218], [-4.174, 4.428, -5.218], [0.0, 10.331, -5.218], [0.0, 4.428, -5.218], [4.174, 4.428, -5.218], [0.0, 0.0, -3.131], [4.174, 5.904, -3.131], [-4.174, 5.904, -3.131], [0.0, 5.904, -3.131], [-2.087, 7.38, -3.131], [-6.262, 7.38, -3.131], [2.087, 7.38, -3.131], [6.262, 7.38, -3.131], [2.087, 2.952, -1.044], [-2.087, 2.952, -1.044], [-2.087, 8.855, -1.044], [2.087, 8.855, -1.044], [0.0, 10.331, -1.044], [4.174, 4.428, -1.044], [-4.174, 4.428, -1.044], [0.0, 4.428, -1.044], [4.174, 5.904, 1.044], [0.0, 5.904, 1.044], [-8.349, 5.904, 1.044], [-4.174, 5.904, 1.044], [-6.262, 7.38, 1.044], [6.262, 7.38, 1.044], [-2.087, 7.38, 1.044], [2.087, 7.38, 1.044], [-2.087, 2.952, 3.131], [2.087, 8.855, 3.131], [2.087, 2.952, 3.131], [-2.087, 8.855, 3.131], [4.174, 4.428, 3.131], [0.0, 4.428, 3.131], [0.0, 10.331, 3.131], [-4.174, 4.428, 3.131], [0.0, 5.904, 5.218], [-4.174, 5.904, 5.218], [4.174, 5.904, 5.218], [0.0, 0.0, 5.218], [6.262, 7.38, 5.218], [2.087, 7.38, 5.218], [-6.262, 7.38, 5.218], [-2.087, 7.38, 5.218], [-0.013, 10.274, 7.206], [-4.162, 4.381, 7.252], [-2.131, 8.867, 7.284], [2.095, 8.828, 7.311], [4.14, 4.435, 7.273], [2.055, 2.95, 7.346], [-0.021, 4.471, 7.346], [-2.065, 2.881, 7.388], [-4.192, 5.968, 9.215], [0.027, 6.086, 9.359], [0.07, 11.497, 9.424], [1.984, 1.513, 9.492], [-2.169, 7.518, 9.448], [2.166, 7.557, 9.517], [6.297, 7.337, 9.547], [4.149, 5.508, 9.616], [-0.055, 2.53, 10.87], [4.276, 8.36, 10.896], [0.846, 9.356, 11.244], [-3.353, 9.017, 11.187], [-4.156, 4.937, 11.546], [0.24, 4.923, 11.599], [6.47, 5.781, 12.12], [-1.934, 6.146, 12.215], [-5.93, 6.721, 12.117], [2.635, 5.129, 12.45], [0.016, 1.2, 13.194], [4.393, 6.923, 13.108], [-1.445, 8.996, 13.373], [3.518, 2.846, 13.306], [-0.357, 3.735, 13.729], [-3.902, 3.647, 13.697], [1.458, 9.218, 14.089], [6.25, 7.481, 14.941], [-3.492, 7.285, 15.02], [1.707, 1.77, 15.054], [-0.244, 7.01, 15.115], [2.993, 7.164, 15.254], [4.654, 4.511, 15.128], [-0.328, 11.006, 15.375], [-2.082, 4.667, 15.846], [1.384, 4.678, 16.032], [-5.354, 4.916, 15.946], [1.25, 8.709, 17.428], [-1.975, 8.745, 17.42], [-3.704, 2.763, 17.545], [-0.383, 2.675, 17.452], [3.202, 2.754, 17.561], [-7.106, 6.051, 18.06], [6.288, 5.943, 17.807], [-3.605, 6.065, 18.135], [-0.397, 6.092, 18.143], [3.158, 5.962, 18.038], [-5.353, 4.112, 19.832], [-0.364, 9.986, 19.893], [-2.019, 4.067, 19.99], [1.35, 4.069, 19.799], [4.738, 4.064, 19.954], [-5.364, 7.311, 20.399], [-0.431, 1.354, 20.365], [-2.009, 7.36, 20.553], [1.409, 7.323, 20.38], [4.739, 7.233, 20.404]]}}, {"contact_face": "(0001)", "contact_strains_percent": [4.4, -2.1], "area_angstrom2": 98.6, "formula": "In48Mg66P53", "electron_barrier_eV": 0.32, "hole_barrier_eV": 1.02, "interface_energy_J_per_m2": -0.31, "rough_electron_barriers_at_the_semiconductors_upper_and_lower_faces_from_the_field_in_its_middle_eV": [0.59, 0.05], "k_mesh": [4, 2, 1], "largest_force_eV_per_angstrom": 0.038, "relaxation_settled": true, "thickest_mixed_layer_angstrom": 4.3, "contact_atoms": 66, "contact_atoms_over_3.6_angstrom_from_the_semiconductors": 28, "structure_from_the_learned_potential": {"lattice_angstrom": [[8.349, 0.0, 0.0], [0.0, 11.807, 0.0], [-1.939, 1.452, 41.488]], "species": ["Mg", "Mg", "Mg", "Mg", "Mg", "Mg", "Mg", "Mg", "Mg", "Mg", "Mg", "In", "Mg", "In", "Mg", "Mg", "Mg", "Mg", "Mg", "Mg", "Mg", "P", "P", "P", "Mg", "Mg", "P", "Mg", "Mg", "P", "P", "P", "In", "P", "In", "In", "In", "P", "In", "P", "In", "P", "P", "In", "In", "P", "P", "P", "In", "In", "In", "In", "P", "In", "In", "In", "In", "P", "P", "P", "P", "In", "In", "In", "In", "P", "P", "P", "P", "In", "In", "In", "In", "P", "P", "P", "P", "In", "In", "In", "In", "P", "P", "P", "P", "In", "In", "In", "In", "P", "P", "P", "P", "In", "In", "In", "In", "P", "P", "P", "P", "P", "In", "P", "In", "P", "P", "In", "In", "In", "Mg", "In", "P", "P", "In", "P", "In", "Mg", "Mg", "Mg", "P", "In", "P", "P", "Mg", "Mg", "Mg", "Mg", "Mg", "In", "Mg", "P", "P", "P", "Mg", "Mg", "Mg", "Mg", "Mg", "Mg", "Mg", "Mg", "Mg", "Mg", "Mg", "Mg", "Mg", "Mg", "Mg", "Mg", "Mg", "Mg", "Mg", "Mg", "Mg", "Mg", "Mg", "Mg", "Mg", "Mg", "Mg", "Mg", "Mg", "Mg", "Mg", "Mg", "Mg"], "cartesian_positions_angstrom": [[7.557, 3.076, -18.47], [4.55, 1.968, -18.452], [3.859, 10.586, -18.348], [5.308, 5.22, -18.271], [2.256, 4.105, -18.332], [0.828, 9.603, -18.26], [6.82, 11.627, -18.328], [1.586, 0.944, -18.238], [8.298, 6.164, -18.136], [2.947, 7.228, -18.136], [6.065, 8.39, -17.702], [6.357, 1.765, -16.159], [4.006, 3.621, -15.939], [0.367, 8.137, -15.81], [0.716, 3.024, -15.846], [0.301, 11.448, -15.785], [3.418, 9.054, -15.84], [3.446, 0.581, -15.596], [6.685, 5.871, -15.249], [2.144, 6.274, -14.248], [6.189, 0.185, -13.825], [4.372, 4.917, -13.781], [4.113, 10.502, -13.768], [0.193, 4.591, -13.746], [6.245, 8.869, -13.69], [6.36, 3.249, -13.489], [8.185, 10.52, -13.493], [1.933, 9.263, -13.207], [2.399, 3.156, -13.356], [6.202, 1.556, -11.563], [2.11, 7.383, -11.557], [6.324, 7.46, -11.578], [8.346, 5.921, -11.469], [2.109, 1.566, -11.466], [4.275, 6.012, -11.401], [4.094, 0.014, -11.399], [8.364, 0.143, -11.367], [8.345, 4.423, -9.408], [6.314, 8.85, -9.428], [4.172, 4.455, -9.394], [2.092, 8.837, -9.391], [4.2, 10.292, -9.392], [0.027, 10.357, -9.384], [6.24, 2.975, -9.371], [2.095, 2.966, -9.346], [6.265, 1.467, -7.322], [2.084, 7.368, -7.315], [6.272, 7.395, -7.325], [4.178, 11.796, -7.3], [8.338, 5.902, -7.298], [4.188, 5.923, -7.284], [8.36, 11.811, -7.281], [2.1, 1.473, -7.294], [2.087, 2.952, -5.218], [2.087, 8.855, -5.218], [6.262, 2.952, -5.218], [6.262, 8.855, -5.218], [0.0, 10.331, -5.218], [0.0, 4.428, -5.218], [4.174, 10.331, -5.218], [4.174, 4.428, -5.218], [4.174, 5.904, -3.131], [4.174, 0.0, -3.131], [0.0, 5.904, -3.131], [0.0, 0.0, -3.131], [2.087, 1.476, -3.131], [2.087, 7.38, -3.131], [6.262, 1.476, -3.131], [6.262, 7.38, -3.131], [6.262, 8.855, -1.044], [6.262, 2.952, -1.044], [2.087, 8.855, -1.044], [2.087, 2.952, -1.044], [4.174, 4.428, -1.044], [4.174, 10.331, -1.044], [0.0, 4.428, -1.044], [0.0, 10.331, -1.044], [0.0, 0.0, 1.044], [0.0, 5.904, 1.044], [4.174, 0.0, 1.044], [4.174, 5.904, 1.044], [6.262, 7.38, 1.044], [6.262, 1.476, 1.044], [2.087, 7.38, 1.044], [2.087, 1.476, 1.044], [2.087, 2.952, 3.131], [2.087, 8.855, 3.131], [6.262, 2.952, 3.131], [6.262, 8.855, 3.131], [0.0, 10.331, 3.131], [0.0, 4.428, 3.131], [4.174, 10.331, 3.131], [4.174, 4.428, 3.131], [4.174, 5.904, 5.218], [4.174, 0.0, 5.218], [0.0, 5.904, 5.218], [0.0, 0.0, 5.218], [2.087, 1.476, 5.218], [2.087, 7.38, 5.218], [6.262, 1.476, 5.218], [6.262, 7.38, 5.218], [8.329, 4.43, 7.261], [2.082, 8.845, 7.289], [4.18, 4.382, 7.276], [6.336, 8.883, 7.307], [0.041, 10.359, 7.3], [4.165, 10.329, 7.326], [2.06, 2.894, 7.339], [6.263, 2.903, 7.363], [3.68, 0.124, 9.279], [8.194, -0.015, 9.313], [4.402, 5.935, 9.262], [2.22, 7.308, 9.359], [6.469, 7.418, 9.445], [0.243, 5.635, 9.526], [6.044, 1.404, 9.596], [1.58, 2.176, 9.985], [7.251, 3.232, 10.963], [5.952, 9.203, 11.159], [4.116, 2.371, 11.223], [8.339, 10.41, 11.481], [2.225, 8.753, 11.5], [5.128, 4.654, 11.466], [4.01, 10.77, 11.632], [6.957, 6.347, 11.967], [6.506, 0.298, 12.166], [1.842, 0.292, 12.318], [1.532, 3.569, 12.564], [3.928, 6.298, 12.844], [1.176, 6.395, 13.344], [8.108, 8.962, 13.487], [7.617, 2.336, 13.519], [5.608, 8.08, 13.563], [3.3, 2.087, 13.802], [5.339, 3.606, 13.922], [3.17, 8.55, 14.823], [3.795, 11.708, 15.126], [7.938, 4.321, 15.391], [1.382, 1.853, 15.453], [6.822, 0.82, 15.504], [2.769, 4.907, 15.399], [5.636, 6.384, 15.496], [6.114, 9.641, 15.592], [0.91, 10.52, 15.779], [0.395, 7.404, 15.934], [0.248, 5.544, 18.188], [5.532, 4.407, 17.746], [2.504, 3.417, 18.035], [1.132, 8.854, 18.366], [6.419, 7.796, 18.132], [3.335, 6.723, 17.878], [1.868, 0.27, 18.119], [7.178, 10.96, 18.18], [4.064, 9.884, 17.892], [7.859, 2.354, 18.035], [4.856, 1.26, 17.924], [2.22, 5.297, 20.579], [7.493, 4.124, 20.606], [4.467, 3.074, 20.462], [3.018, 8.511, 20.75], [-0.12, 7.39, 20.75], [5.22, 6.298, 20.544], [3.752, 11.654, 20.623], [0.67, 10.621, 20.747], [5.981, 9.53, 20.769], [1.424, 2.011, 20.608], [6.745, 0.968, 20.656]]}, "structure_relaxed_in_r2scan": {"lattice_angstrom": [[8.349, 0.0, 0.0], [0.0, 11.807, 0.0], [-1.846, 1.484, 41.461]], "species": ["Mg", "Mg", "Mg", "Mg", "Mg", "Mg", "Mg", "Mg", "Mg", "Mg", "Mg", "In", "Mg", "In", "Mg", "Mg", "Mg", "Mg", "Mg", "Mg", "Mg", "P", "P", "P", "Mg", "Mg", "P", "Mg", "Mg", "P", "P", "P", "In", "P", "In", "In", "In", "P", "In", "P", "In", "P", "P", "In", "In", "P", "P", "P", "In", "In", "In", "In", "P", "In", "In", "In", "In", "P", "P", "P", "P", "In", "In", "In", "In", "P", "P", "P", "P", "In", "In", "In", "In", "P", "P", "P", "P", "In", "In", "In", "In", "P", "P", "P", "P", "In", "In", "In", "In", "P", "P", "P", "P", "In", "In", "In", "In", "P", "P", "P", "P", "P", "In", "P", "In", "P", "P", "In", "In", "In", "Mg", "In", "P", "P", "In", "P", "In", "Mg", "Mg", "Mg", "P", "In", "P", "P", "Mg", "Mg", "Mg", "Mg", "Mg", "In", "Mg", "P", "P", "P", "Mg", "Mg", "Mg", "Mg", "Mg", "Mg", "Mg", "Mg", "Mg", "Mg", "Mg", "Mg", "Mg", "Mg", "Mg", "Mg", "Mg", "Mg", "Mg", "Mg", "Mg", "Mg", "Mg", "Mg", "Mg", "Mg", "Mg", "Mg", "Mg", "Mg", "Mg", "Mg", "Mg"], "cartesian_positions_angstrom": [[7.538, 3.072, -18.464], [4.533, 1.93, -18.468], [3.821, 10.612, -18.371], [5.286, 5.205, -18.309], [2.241, 4.086, -18.363], [0.817, 9.574, -18.271], [6.803, 11.599, -18.322], [1.547, 0.918, -18.293], [8.292, 6.16, -18.207], [2.939, 7.228, -18.213], [6.023, 8.369, -17.844], [6.375, 1.734, -16.154], [4.01, 3.592, -15.956], [0.301, 8.123, -15.842], [0.77, 2.921, -15.833], [0.299, 11.377, -15.8], [3.427, 9.027, -15.856], [3.406, 0.563, -15.599], [6.735, 5.817, -15.347], [2.125, 6.247, -14.379], [6.218, 0.162, -13.832], [4.368, 4.939, -13.818], [4.133, 10.489, -13.779], [0.198, 4.578, -13.763], [6.284, 8.852, -13.679], [6.347, 3.259, -13.498], [8.214, 10.504, -13.475], [1.951, 9.22, -13.214], [2.416, 3.176, -13.351], [6.19, 1.564, -11.57], [2.108, 7.38, -11.528], [6.324, 7.451, -11.57], [8.353, 5.912, -11.493], [2.114, 1.571, -11.477], [4.265, 6.01, -11.427], [4.092, 0.005, -11.423], [8.361, 0.153, -11.384], [8.349, 4.418, -9.415], [6.319, 8.852, -9.442], [4.173, 4.457, -9.401], [2.085, 8.84, -9.397], [4.197, 10.294, -9.397], [0.027, 10.37, -9.385], [6.241, 2.975, -9.383], [2.102, 2.96, -9.359], [6.264, 1.472, -7.321], [2.082, 7.373, -7.31], [6.273, 7.4, -7.327], [4.181, 11.795, -7.309], [8.338, 5.897, -7.31], [4.189, 5.922, -7.295], [8.361, 11.813, -7.285], [2.102, 1.474, -7.294], [2.087, 2.952, -5.218], [2.087, 8.855, -5.218], [6.262, 2.952, -5.218], [6.262, 8.855, -5.218], [0.0, 10.331, -5.218], [0.0, 4.428, -5.218], [4.174, 10.331, -5.218], [4.174, 4.428, -5.218], [4.174, 5.904, -3.131], [4.174, 0.0, -3.131], [0.0, 5.904, -3.131], [0.0, 0.0, -3.131], [2.087, 1.476, -3.131], [2.087, 7.38, -3.131], [6.262, 1.476, -3.131], [6.262, 7.38, -3.131], [6.262, 8.855, -1.044], [6.262, 2.952, -1.044], [2.087, 8.855, -1.044], [2.087, 2.952, -1.044], [4.174, 4.428, -1.044], [4.174, 10.331, -1.044], [0.0, 4.428, -1.044], [0.0, 10.331, -1.044], [0.0, 0.0, 1.044], [0.0, 5.904, 1.044], [4.174, 0.0, 1.044], [4.174, 5.904, 1.044], [6.262, 7.38, 1.044], [6.262, 1.476, 1.044], [2.087, 7.38, 1.044], [2.087, 1.476, 1.044], [2.087, 2.952, 3.131], [2.087, 8.855, 3.131], [6.262, 2.952, 3.131], [6.262, 8.855, 3.131], [0.0, 10.331, 3.131], [0.0, 4.428, 3.131], [4.174, 10.331, 3.131], [4.174, 4.428, 3.131], [4.174, 5.904, 5.218], [4.174, 0.0, 5.218], [0.0, 5.904, 5.218], [0.0, 0.0, 5.218], [2.087, 1.476, 5.218], [2.087, 7.38, 5.218], [6.262, 1.476, 5.218], [6.262, 7.38, 5.218], [8.289, 4.446, 7.263], [2.086, 8.856, 7.294], [4.172, 4.393, 7.273], [6.338, 8.895, 7.305], [0.041, 10.365, 7.302], [4.168, 10.341, 7.356], [2.023, 2.954, 7.317], [6.241, 2.888, 7.376], [3.62, 0.073, 9.359], [8.175, -0.045, 9.349], [4.403, 5.977, 9.244], [2.202, 7.315, 9.372], [6.456, 7.454, 9.449], [0.209, 5.652, 9.532], [6.016, 1.352, 9.622], [1.571, 2.098, 9.865], [7.266, 3.214, 10.846], [5.912, 9.183, 11.2], [4.084, 2.487, 11.016], [8.283, 10.353, 11.521], [2.164, 8.695, 11.545], [5.14, 4.678, 11.448], [3.953, 10.687, 11.788], [6.962, 6.336, 11.94], [6.494, 0.317, 12.167], [1.752, 0.342, 12.102], [1.514, 3.59, 12.413], [3.899, 6.276, 12.826], [1.138, 6.369, 13.387], [8.064, 8.926, 13.527], [7.673, 2.349, 13.458], [5.571, 8.014, 13.602], [3.281, 2.121, 13.648], [5.372, 3.55, 13.823], [3.157, 8.408, 14.961], [3.94, 11.536, 14.429], [7.952, 4.211, 15.386], [1.497, 1.77, 15.404], [6.906, 0.741, 15.396], [2.806, 4.802, 15.374], [5.665, 6.311, 15.498], [6.108, 9.613, 15.605], [0.986, 10.491, 15.78], [0.364, 7.396, 15.964], [0.274, 5.51, 18.191], [5.597, 4.393, 17.847], [2.549, 3.375, 18.038], [1.174, 8.857, 18.352], [6.449, 7.796, 18.13], [3.348, 6.694, 17.894], [1.898, 0.253, 18.167], [7.217, 10.956, 18.189], [4.093, 9.907, 17.909], [7.902, 2.309, 18.001], [4.874, 1.223, 17.857], [2.262, 5.271, 20.561], [7.507, 4.113, 20.57], [4.501, 3.043, 20.476], [3.066, 8.521, 20.707], [-0.078, 7.39, 20.698], [5.249, 6.286, 20.52], [3.814, 11.658, 20.618], [0.728, 10.628, 20.729], [6.033, 9.532, 20.76], [1.453, 2.029, 20.588], [6.795, 0.969, 20.645]]}}], "notes_on_the_results": {"notes": ["in cells 1, 2, 3 and 4 the two interfaces together are rich in the semiconductor's anions, as the search could choose among a face's endings and add atoms; a real contact with fewer to draw on could have another barrier", "the chemical potentials given are in the middle of the range that the two crystals allow; the search could add or remove atoms at those, as if from a reservoir, and the interface energy includes what that gained; had the two crystals been their only source, with pure elements left over, the same cells would give about −0.3 J/m², or less if those elements reacted in turn", "at electron barriers under 0.09 eV the Fermi level is inside r²SCAN's own conduction band, whose electrons may hold the barrier up", "in all of its cells the two crystals have mixed, so the interface isn't abrupt: the barrier there is that of the mixed layer found, and not of the contact's own crystal and face, and the interface energy includes the heat of that reaction, as far as this thin cell and short search let it go"]}, "run_times": ["structure search with the learned potential PET-MAD, 4 runs (117 to 167 atoms): 493 to 838 s each on 16 vCPUs (AMD EPYC).", "r²SCAN relaxation in our DFT code, 4 runs (117 to 167 atoms): 63 to 360 s each on 16 vCPUs (AMD EPYC, Intel Xeon).", "r²SCAN single point in our DFT code (118 atoms): 704 s on 16 vCPUs (Intel Xeon).", "r²SCAN single point in our DFT code, 3 runs (117 to 167 atoms): 135 to 312 s each on 16 vCPUs (AMD EPYC, Intel Xeon)."]}